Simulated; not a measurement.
{"formula": "Sc12Ni6Si", "space_group": "Im-3", "property": "a calculation that gave no result", "of": {"calculation": "magnetocrystalline anisotropy", "settings": {"functional": "r2SCAN", "self-consistent": false}}, "method": {"name": "magnetocrystalline anisotropy, for the crystal as relaxed in r²SCAN", "program": "dft"}, "caution": "The crystal's structure or ground state is in some doubt; see the notes after the results.", "structure": {"cell": {"a": 8.93}, "sites": [["Sc", "24g", 0, 0.1867, 0.2965], ["Ni", "12e", 0.1328, 0, 0.5], ["Si", "2a", 0, 0, 0]], "relaxed_in": "r²SCAN", "starting_structure": "a calculated one from the Alexandria database"}, "ground_state": {"method": "r²SCAN", "program": "dft", "energy_above_hull_meV_per_atom": 35, "magnetic_order": "ferromagnetic", "kind_of_order_is_decided_in_this_method": false}, "notes_on_the_results": {"notes": ["No orbital moments are given, since the spins' response to spin–orbit coupling could not be solved. By its cubic symmetry the crystal has no anisotropy of second order.", "The remaining notes are on the crystal's structure and ground state.", "DFT often gives a metal weak moments that the real one lacks, so this one's may not be real."]}, "run_times": {"this_calculation": ["r²SCAN single point with force-theorem magnetic anisotropy, stopped by an error (19 atoms, 5×5×5 k-mesh, spin-polarised): 45 s on 16 vCPUs (AMD EPYC)."]}}